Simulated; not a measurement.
{"formula": "Cs2ZrO3", "space_group": "Cmcm", "property": "elastic stiffness", "method": {"name": "r²SCAN, from the stresses under strains of about 1% with the atoms relaxed, at 0 K", "program": "dft", "known_error": "In our tests of r²SCAN on semiconductors and insulators without moments, the bulk modulus was typically 6% from the measured one (167 crystals), and the shear modulus 4%, mostly too high (57)."}, "notes": ["The constants are the independent ones, in Voigt's notation, with x along a and y in the plane of a and b.", "The first three moduli are a polycrystal's, as Hill's means of Reuss's and Voigt's bounds, and they give the sound speeds and the Debye temperature. The hydrostatic bulk modulus is a single crystal's, in the limit of zero pressure. The minimum conductivity is Cahill's estimate of what vibrations alone would carry in the same solid fully disordered, at high temperature, and isn't the crystal's.", "An elastically stable crystal can still have unstable vibrations.", "The remaining notes are on the crystal's structure and ground state.", "The gap in r²SCAN is typically 20 to 30% too narrow, by our tests."], "structure": {"cell": {"a": 11.35, "b": 7.73, "c": 5.954}, "sites": [["Cs", "8g", 0.1632, 0.1459, 0.25], ["Zr", "4c", 0, 0.5833, 0.25], ["O", "4c", 0, 0.8313, 0.25], ["O", "8e", 0.3824, 0, 0]], "relaxed_in": "r²SCAN", "starting_structure": "a calculated one from the Materials Project"}, "values": {"bulk_modulus_GPa": 46.5, "shear_modulus_GPa": 20.0, "young_modulus_GPa": 52.5, "poisson_ratio": 0.31, "elastically_stable": true, "elastic_constants_GPa": {"C11": 78.6, "C12": 30.2, "C13": 17.8, "C22": 64.8, "C23": 32.3, "C33": 124, "C44": 28.3, "C55": 9.0, "C66": 14.6}, "density_g_per_cm3": 5.15, "hydrostatic_bulk_modulus_GPa": 45.5, "bulk_modulus_bounds_GPa": [45.5, 47.6], "shear_modulus_bounds_GPa": [17.1, 22.9], "universal_anisotropy_index": 1.7, "bulk_over_shear_modulus": 2.33, "young_moduli_along_x_y_z_GPa": [64.5, 47.8, 108], "linear_compressibilities_along_x_y_z_per_TPa": [8.09, 9.45, 4.44], "longitudinal_sound_speed_km_per_s": 3.77, "transverse_sound_speed_km_per_s": 1.97, "mean_sound_speed_km_per_s": 2.2, "debye_temperature_K": 235, "minimum_lattice_thermal_conductivity_W_per_m_K": 0.55}, "measured": ["Measured: density 5.2 g/cm³ (orthorhombic, theoretical (X-ray) density)."], "ground_state": {"method": "r²SCAN", "program": "dft", "energy_above_hull_meV_per_atom": 0, "magnetic_order": "none"}, "run_times": {"this_property": ["r²SCAN relaxation in a fixed cell for the elastic constants, 4 runs (12 atoms, 72 k-points): from 14 s (4 steps) to 40 s (5 steps) on 4 vCPUs, summing to 86 s.", "r²SCAN relaxation in a fixed cell for the elastic constants, 2 runs (12 atoms, 72 k-points, 5 steps): 7 to 8 s each on 16 vCPUs (AMD EPYC).", "r²SCAN relaxation in a fixed cell for the elastic constants (12 atoms, 72 k-points, 5 steps): 3 s on one H100 GPU.", "Together these used 9.7 vCPU-minutes and 3 s of an H100."]}}